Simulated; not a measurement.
{"formula": "C13H15N3O5", "space_group": "P-1", "property": "orbital make-up of the electronic states", "method": {"name": "r²SCAN+rVV10, with Löwdin's projections of the states", "program": "our DFT code", "known_error": "In our tests on 61 crystals, our DFT code and VASP agreed within 0.05 eV on a centre and 1 point on a share nine times in ten, but another choice of orbitals often changes a share by 10 to 60% of itself, and typically moves a centre by 0.1 eV, or by 0.3 for an early metal's d and 0.7 for a metal's p."}, "notes": ["Our DFT code projects the states on free atoms' orbitals, made orthogonal by Löwdin's method, and our own script averages over energy, so counts and shares are approximate.", "A shell's centre is the mean energy of the middle 80% of its filled states, over all its element's atoms, and its marks are the means around their 10% and 90% points. Its count includes its share of the bonds, so a formally empty shell has one too.", "Energies are from the valence-band top, and states are counted down to −12 eV. A shell may have gaps between its marks, so its centre is a mean and needn't be a level. Weight in a distant band can pull a mark far out, and the centre too.", "The shares of the highest filled and the lowest empty state are means over any states that are degenerate with them. Those within 0.3 eV can differ, since a flatter band nearby can outweigh that state.", "The rest of the states lies in shells that aren't named, such as most elements' outer s, or in no orbital, as between the atoms.", "The remaining notes are on the crystal's structure and ground state.", "In a crystal of molecules, the gap in r²SCAN+rVV10 was typically 35 to 45% narrower than by G₀W₀ in our tests."], "caution": "Some of these results are doubtful; see the notes after them.", "values": {"filled_shells": {"C 2p": {"electrons_per_atom": 2.6, "centre_eV": -5.54, "lower_mark_eV": -10.0, "upper_mark_eV": -1.5}, "H 1s": {"electrons_per_atom": 0.6, "centre_eV": -7.13, "lower_mark_eV": -10.6, "upper_mark_eV": -4.0}, "O 2p": {"electrons_per_atom": 4.8, "centre_eV": -4.62, "lower_mark_eV": -8.9, "upper_mark_eV": -1.8}, "N 2p": {"electrons_per_atom": 3.8, "centre_eV": -5.42, "lower_mark_eV": -9.8, "upper_mark_eV": -1.4}}, "shares_within_0.3_eV_of_the_valence_band_top_percent": {"C 2p": 57, "N 2p": 34, "O 2p": 8, "the rest": 2}, "shares_within_0.3_eV_of_the_conduction_band_bottom_percent": {"C 2p": 74, "N 2p": 13, "O 2p": 8, "H 1s": 1, "the rest": 4}, "shares_of_the_highest_filled_state_percent": {"C 2p": 57, "N 2p": 35, "O 2p": 7, "the rest": 1}, "shares_of_the_lowest_empty_state_percent": {"C 2p": 73, "N 2p": 13, "O 2p": 8, "H 1s": 1, "the rest": 5}}, "structure": {"cell": {"a": 6.602, "b": 7.004, "c": 14.701, "alpha": 96.13, "beta": 97.74, "gamma": 105.36}, "sites": [["C", "2i", 0.1243, 0.1029, 0.1391], ["C", "2i", 0.1874, 0.0401, 0.3013], ["C", "2i", 0.1922, 0.1793, 0.2399], ["C", "2i", 0.2033, 0.4908, 0.7279], ["C", "2i", 0.2055, 0.5988, 0.6553], ["C", "2i", 0.2531, 0.3816, 0.2768], ["C", "2i", 0.265, 0.5898, 0.8207], ["C", "2i", 0.2678, 0.8088, 0.6701], ["C", "2i", 0.2744, 0.9278, 0.5953], ["C", "2i", 0.2871, 0.2867, 0.428], ["C", "2i", 0.3005, 0.4357, 0.3724], ["C", "2i", 0.3256, 0.8001, 0.8371], ["C", "2i", 0.3265, 0.9071, 0.7633], ["H", "2i", 0.0872, 0.176, 0.0106], ["H", "2i", 0.1451, 0.8817, 0.2745], ["H", "2i", 0.1559, 0.329, 0.7146], ["H", "2i", 0.1558, 0.5214, 0.5846], ["H", "2i", 0.2048, 0.3833, 0.0967], ["H", "2i", 0.1998, 0.3334, 0.8785], ["H", "2i", 0.1919, 0.7418, 0.0958], ["H", "2i", 0.2245, 0.9361, 0.4638], ["H", "2i", 0.2599, 0.4961, 0.2322], ["H", "2i", 0.2868, 0.5521, 0.9581], ["H", "2i", 0.3196, 0.3191, 0.503], ["H", "2i", 0.3448, 0.5912, 0.4037], ["H", "2i", 0.3707, 0.8797, 0.9076], ["H", "2i", 0.3771, 0.1518, 0.7164], ["H", "2i", 0.4203, 0.7322, 0.1256], ["O", "2i", 0.0446, 0.9184, 0.1128], ["O", "2i", 0.2151, 0.8322, 0.5101], ["O", "2i", 0.2856, 0.6573, 0.0862], ["O", "2i", 0.3347, 0.1155, 0.6113], ["O", "2i", 0.3829, 0.1089, 0.7807], ["N", "2i", 0.1478, 0.2318, 0.0788], ["N", "2i", 0.2335, 0.0918, 0.393], ["N", "2i", 0.2685, 0.4828, 0.892]], "relaxed_in": "r²SCAN+rVV10", "starting_structure": "a measured one from the Crystallography Open Database"}, "ground_state": {"method": "r²SCAN+rVV10", "program": "our DFT code", "energy_above_hull_meV_per_atom": 153, "magnetic_order": "none"}, "notes_on_the_results": {"notes": ["What a shell has below the lowest energy that is counted, as in the 2s bands of N, O and F, is left out, so its count can be short. That limit may run through a band here, so the marks and centres of H 1s may depend on it."]}, "run_times": {"this_property": ["Our DFT code, r²SCAN+rVV10 single point with density of states (72 atoms, 48 k-points, 324-point k-mesh for the density of states): 5.7 min on 16 vCPUs (Intel Xeon)."]}}